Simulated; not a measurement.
{"material": "amorphous SiO₂/largely crystalline HfO₂ with an oxide layer of 75% Rb and 25% Mg", "family": "dipole layers between amorphous silica and largely crystalline hafnia", "design": {"dopant": "Rb", "codopant": "Mg", "share": 25}, "added_cations_1e14_per_cm2": {"Mg": 1.81, "Rb": 5.44}, "method": "Learned potentials made this structure. NEP89 quenched the two films, and PET-MAD relaxed them, and then, with every mass set to 25 u, melted the middle of the stack at 5000 K, held it at 3200 K for 4.5 ps, cooled it to 1400 K in 9 ps and then to 100 K, and relaxed it. r²SCAN at 500 eV (PAW, Γ point, dipole correction) then relaxed it for up to 12 steps, towards 0.12 eV/Å. Atoms tagged 0 stayed where the potentials put them, and those tagged 2 moved as one body. The undoped stacks' and crystalline oxides' values were calculated beforehand in the DFT code, with the same PAW files. A threshold shift is the vacuum step of a blank, which is the same stack with a layer of HfO₂, less this stack's.", "check_against_measurements": "This method missed its check: for six elements, differences between mean shifts were 0.32 V off, where 0.25 was allowed and predicting no change gives 0.44. That supports a large change's direction, and not its size. The other quantities are unchecked. No measured shift was compared for Rb.", "limits": "There is no silicon channel, gate metal or fixed charge, and the layer was put at the interface by hand. The potentials have no explicit long-range electrostatics. PET-MAD's energies favour large dipoles more than r²SCAN's do, so it probably exaggerates differences between layers. The slab's free faces can set its gap. The melt's height is fixed by an assumed volume for each oxide, which the added thickness mostly repeats.", "note": "This is one small glass. Its step scatters from glass to glass by 0.6 to 1.2 V, depending on the layer, so only the mean of many is a prediction. A state's shares are as the DFT code divides it among the atoms, and another division would give other shares.", "zero_of_the_shifts": "The blank only adds HfO₂ to HfO₂, which should shift nothing, yet its vacuum step lies 0.26 ± 0.05 V from that of the stack with no layer, for an unknown cause. So the zero of these shifts is unsure by about that much, and those from the blank were mostly more negative than the measured ones.", "threshold_shift_of_all_cells_V": {"mean": -1.719, "standard_error": 0.12, "cells": 122, "mean_from_the_stack_with_no_layer": -1.463}, "r2SCAN": {"vacuum_step_hafnia_less_silica_eV": 0.257, "slab_gap_eV": 3.809, "highest_filled_state_shares": {"O": 0.94, "Si": 0.0, "Hf": 0.05, "Rb": 0.01, "Mg": 0.0}, "lowest_empty_state_shares": {"O": 0.58, "Si": 0.14, "Hf": 0.06, "Rb": 0.2, "Mg": 0.03}, "threshold_shift_V": -1.685, "largest_force_left_eV_per_angstrom": 0.065, "dopants": {"Mg": {"effective_coordination_number": 3.59, "oxygen_bond_angstrom": 1.951, "share_of_its_oxygens_on_Si": 0.71, "share_of_its_oxygens_on_Hf": 0.43}, "Rb": {"effective_coordination_number": 5.82, "oxygen_bond_angstrom": 2.923, "share_of_its_oxygens_on_Si": 0.55, "share_of_its_oxygens_on_Hf": 0.45}}, "Si_O_Si_bridges": 45, "oxygens_on_one_Si": 6, "O_O_bonds": 0}, "structure_from_the_learned_potentials": {"cell_angstrom": [10.5, 10.5, 29.0], "elements": "O Si Si Si O O O Si O O O Si Si O Si O Si Si Si O Si O O Si O O O Si Si O O O O O Si O O Si O O Si O O O O Si O O Si O O O O Si O Si O O O Si Si O O Si O O O O O O O O O O O O O O O Hf O O O Hf O O O Hf O O Hf O Hf O O O O Hf O O O Hf O O Hf O O Hf Hf Hf O O O Hf O Hf O O O O O Hf Hf Hf Hf O O O Hf Hf O O Hf O O O Hf Hf Hf O Hf O O O Rb Mg O Rb O Rb O Rb Mg Rb O O Rb", "tags": "0011110000011011100100011010011000111010011111001101010011111000110111101221211111121212122121112112222112212112212122121212211112221222112122211111111111111", "positions_angstrom": [[3.377, 3.662, 5.862], [4.443, 4.417, 6.846], [7.352, 6.833, 8.905], [4.52, 1.079, 11.372], [7.2, 7.686, 12.967], [1.324, 5.891, 11.875], [4.053, 10.207, 8.311], [3.452, 9.07, 7.308], [10.32, 10.194, 5.676], [0.429, 7.787, 6.959], [9.6, 4.135, 7.174], [3.892, 7.902, 13.003], [5.166, 0.201, 9.315], [0.727, 4.237, 5.219], [5.301, 4.988, 12.614], [4.881, 1.73, 9.862], [2.15, 6.846, 10.87], [1.226, 7.245, 8.308], [0.24, 4.218, 8.292], [9.592, 4.409, 12.242], [5.361, 7.169, 6.791], [0.87, 9.965, 8.131], [9.397, 2.346, 5.185], [6.674, 9.195, 12.733], [1.018, 1.212, 9.811], [4.699, 8.564, 6.404], [0.641, 2.479, 11.936], [9.644, 3.925, 5.587], [10.428, 0.563, 8.806], [3.104, 7.985, 14.349], [9.225, 10.468, 9.671], [4.219, 6.012, 6.724], [7.773, 5.666, 7.818], [6.551, 6.678, 5.799], [1.816, 2.096, 10.899], [4.885, 4.323, 11.154], [10.164, 3.694, 9.726], [0.819, 9.331, 6.631], [9.364, 6.819, 12.238], [2.749, 7.837, 8.146], [1.814, 3.294, 6.065], [8.24, 8.207, 9.022], [2.911, 1.217, 11.726], [5.09, 4.196, 13.99], [6.994, 5.186, 12.713], [10.469, 5.682, 12.761], [6.019, 4.172, 6.454], [0.948, 5.666, 8.404], [7.844, 9.632, 9.713], [6.683, 10.374, 8.859], [9.992, 1.498, 7.553], [2.884, 8.044, 11.682], [1.41, 1.772, 5.655], [3.763, 4.386, 9.934], [2.364, 9.515, 6.18], [7.235, 5.285, 6.309], [4.618, 6.45, 12.7], [2.549, 3.39, 10.327], [1.035, 7.618, 9.907], [9.764, 3.154, 11.256], [7.778, 6.481, 12.04], [4.112, 3.984, 8.371], [5.928, 7.349, 8.319], [10.37, 1.303, 5.971], [7.341, 6.346, 10.463], [0.267, 5.651, 14.29], [1.483, 3.366, 7.663], [7.388, 9.558, 11.271], [4.79, 10.062, 10.767], [8.537, 2.18, 11.377], [3.188, 5.911, 10.041], [8.346, 4.826, 5.192], [3.639, 9.48, 18.46], [3.41, 5.341, 21.997], [10.408, 0.09, 21.994], [10.475, 1.23, 18.19], [6.908, 7.868, 21.807], [3.168, 1.422, 18.043], [1.634, 9.087, 20.026], [1.662, 10.485, 18.634], [5.137, 7.099, 20.082], [1.671, 1.358, 20.14], [6.434, 9.661, 18.83], [10.409, 3.867, 23.383], [0.067, 9.264, 18.061], [8.657, 2.574, 23.754], [3.324, 4.2, 18.296], [1.659, 1.204, 22.277], [2.805, 6.841, 17.954], [5.158, 7.826, 23.763], [3.41, 3.866, 23.38], [8.513, 10.202, 16.443], [5.16, 1.203, 22.277], [8.744, 9.128, 19.828], [8.803, 3.896, 19.586], [5.289, 0.28, 16.205], [3.407, 2.615, 21.794], [7.121, 0.777, 15.682], [5.146, 1.77, 19.891], [1.663, 5.014, 23.814], [3.409, 0.088, 21.991], [8.659, 6.459, 22.294], [1.658, 2.573, 23.748], [7.354, 7.111, 17.909], [1.606, 5.269, 18.596], [8.659, 10.27, 23.811], [10.41, 5.343, 22.002], [7.008, 7.909, 19.674], [10.408, 9.123, 23.39], [8.806, 0.044, 18.421], [7.29, 10.296, 13.756], [5.159, 2.572, 23.749], [10.401, 2.619, 21.796], [8.309, 5.372, 18.107], [5.159, 5.012, 23.813], [10.367, 7.871, 19.627], [10.4, 7.87, 21.808], [8.656, 7.827, 23.769], [1.615, 6.588, 20.206], [6.908, 2.616, 21.794], [6.559, 4.399, 18.69], [8.658, 1.206, 22.28], [7.067, 2.784, 19.571], [5.161, 6.455, 22.291], [6.91, 3.866, 23.382], [8.661, 1.393, 20.076], [7.09, 1.554, 17.816], [8.077, 4.902, 16.224], [5.061, 0.436, 18.192], [3.409, 9.122, 23.386], [6.911, 5.342, 21.999], [1.66, 10.269, 23.808], [10.443, 2.77, 19.568], [5.158, 10.268, 23.809], [1.656, 7.827, 23.761], [8.661, 5.014, 23.815], [3.277, 7.811, 19.602], [3.228, 2.781, 19.595], [6.909, 9.121, 23.389], [1.577, 3.907, 20.146], [1.659, 6.456, 22.291], [6.91, 0.088, 21.994], [3.407, 7.866, 21.806], [8.616, 6.63, 20.191], [2.754, 5.512, 15.3], [6.968, 4.238, 14.794], [5.086, 9.047, 13.002], [9.643, 7.713, 15.744], [10.3, 6.412, 18.207], [10.151, 3.158, 15.416], [7.516, 2.379, 14.597], [5.105, 7.772, 16.368], [7.32, 1.676, 12.745], [0.352, 9.493, 12.051], [0.361, 3.859, 17.886], [5.42, 1.545, 12.558], [3.594, 1.74, 14.613]]}, "structure_after_r2SCAN": {"cell_angstrom": [10.5, 10.5, 29.0], "elements": "O Si Si Si O O O Si O O O Si Si O Si O Si Si Si O Si O O Si O O O Si Si O O O O O Si O O Si O O Si O O O O Si O O Si O O O O Si O Si O O O Si Si O O Si O O O O O O O O O O O O O O O Hf O O O Hf O O O Hf O O Hf O Hf O O O O Hf O O O Hf O O Hf O O Hf Hf Hf O O O Hf O Hf O O O O O Hf Hf Hf Hf O O O Hf Hf O O Hf O O O Hf Hf Hf O Hf O O O Rb Mg O Rb O Rb O Rb Mg Rb O O Rb", "tags": "0011110000011011100100011010011000111010011111001101010011111000110111101221211111121212122121112112222112212112212122121212211112221222112122211111111111111", "positions_angstrom": [[3.377, 3.662, 5.862], [4.443, 4.417, 6.846], [7.37, 6.85, 8.873], [4.512, 1.114, 11.336], [7.174, 7.669, 12.95], [1.298, 5.874, 11.815], [4.053, 10.207, 8.311], [3.452, 9.07, 7.308], [10.32, 10.194, 5.676], [0.429, 7.787, 6.959], [9.6, 4.135, 7.174], [3.851, 7.913, 12.923], [5.183, 0.222, 9.288], [0.727, 4.237, 5.219], [5.282, 5.009, 12.556], [4.888, 1.748, 9.816], [2.118, 6.851, 10.833], [1.226, 7.245, 8.308], [0.24, 4.218, 8.292], [9.546, 4.403, 12.18], [5.361, 7.169, 6.791], [0.87, 9.965, 8.131], [9.397, 2.346, 5.185], [6.647, 9.164, 12.624], [1.0, 1.223, 9.806], [4.699, 8.564, 6.404], [0.638, 2.495, 11.926], [9.644, 3.925, 5.587], [10.428, 0.563, 8.806], [3.015, 8.0, 14.235], [9.217, 10.452, 9.641], [4.219, 6.012, 6.724], [7.773, 5.666, 7.818], [6.551, 6.678, 5.799], [1.807, 2.104, 10.887], [4.876, 4.342, 11.098], [10.164, 3.686, 9.707], [0.819, 9.331, 6.631], [9.358, 6.808, 12.253], [2.749, 7.837, 8.146], [1.814, 3.294, 6.065], [8.267, 8.216, 8.869], [2.902, 1.207, 11.677], [5.057, 4.226, 13.928], [6.969, 5.18, 12.628], [10.458, 5.647, 12.72], [6.019, 4.172, 6.454], [0.948, 5.666, 8.404], [7.846, 9.605, 9.617], [6.685, 10.384, 8.79], [9.992, 1.498, 7.553], [2.865, 8.063, 11.593], [1.41, 1.772, 5.655], [3.738, 4.401, 9.916], [2.364, 9.515, 6.18], [7.235, 5.285, 6.309], [4.58, 6.46, 12.623], [2.531, 3.4, 10.311], [0.994, 7.63, 9.885], [9.755, 3.136, 11.224], [7.774, 6.485, 12.019], [4.112, 3.984, 8.371], [5.928, 7.349, 8.319], [10.37, 1.303, 5.971], [7.384, 6.397, 10.428], [0.298, 5.554, 14.231], [1.483, 3.366, 7.663], [7.358, 9.399, 11.136], [4.832, 10.098, 10.75], [8.555, 2.132, 11.31], [3.153, 5.919, 9.997], [8.346, 4.826, 5.192], [3.534, 9.352, 18.221], [3.271, 5.205, 21.708], [10.27, -0.046, 21.704], [10.349, 1.099, 17.904], [6.77, 7.733, 21.517], [3.028, 1.274, 17.727], [1.501, 8.961, 19.741], [1.535, 10.345, 18.35], [5.011, 6.962, 19.79], [1.543, 1.228, 19.839], [6.326, 9.533, 18.517], [10.271, 3.731, 23.093], [-0.07, 9.131, 17.786], [8.519, 2.438, 23.464], [3.153, 4.019, 17.936], [1.52, 1.068, 21.987], [2.703, 6.703, 17.686], [5.02, 7.69, 23.473], [3.271, 3.73, 23.09], [8.38, 10.065, 16.179], [5.022, 1.067, 21.987], [8.614, 8.997, 19.565], [8.675, 3.771, 19.374], [5.182, 0.21, 15.947], [3.269, 2.479, 21.504], [7.03, 0.748, 15.524], [5.011, 1.648, 19.587], [1.524, 4.878, 23.524], [3.27, -0.048, 21.701], [8.52, 6.323, 22.004], [1.52, 2.437, 23.458], [7.243, 6.979, 17.646], [1.472, 5.138, 18.318], [8.521, 10.134, 23.521], [10.271, 5.207, 21.712], [6.876, 7.79, 19.396], [10.27, 8.987, 23.1], [8.689, -0.099, 18.16], [7.269, 10.324, 13.543], [5.02, 2.436, 23.459], [10.263, 2.483, 21.506], [8.233, 5.253, 17.898], [5.021, 4.877, 23.523], [10.244, 7.752, 19.36], [10.262, 7.734, 21.518], [8.518, 7.691, 23.479], [1.49, 6.46, 19.917], [6.769, 2.481, 21.505], [6.456, 4.246, 18.362], [8.52, 1.071, 21.99], [6.946, 2.665, 19.308], [5.023, 6.319, 22.001], [6.772, 3.73, 23.092], [8.531, 1.261, 19.788], [6.995, 1.451, 17.548], [8.119, 4.868, 15.99], [4.928, 0.302, 17.93], [3.271, 8.986, 23.096], [6.772, 5.206, 21.709], [1.522, 10.133, 23.518], [10.309, 2.634, 19.297], [5.019, 10.133, 23.519], [1.518, 7.691, 23.471], [8.522, 4.879, 23.525], [3.154, 7.674, 19.329], [3.087, 2.639, 19.286], [6.771, 8.985, 23.099], [1.458, 3.779, 19.855], [1.521, 6.32, 22.001], [6.771, -0.047, 21.704], [3.268, 7.731, 21.516], [8.479, 6.498, 19.899], [2.774, 5.49, 15.166], [6.926, 4.196, 14.696], [5.065, 9.021, 12.928], [9.434, 7.559, 15.551], [10.19, 6.298, 17.948], [10.12, 3.046, 15.188], [7.485, 2.365, 14.478], [5.082, 7.728, 16.14], [7.287, 1.692, 12.655], [0.324, 9.502, 12.148], [0.187, 3.743, 17.633], [5.377, 1.641, 12.515], [3.507, 1.908, 14.668]]}, "run_times": ["melt and quench of 2 cells with the learned potential PET-MAD, 64 runs (157 atoms): 2,213 to 6,063 s each on 4 vCPUs (AMD EPYC, Intel Xeon).", "r²SCAN relaxation, 122 runs (157 atoms): 121 to 1,077 s each on 16 vCPUs (AMD EPYC, Intel Xeon).", "HSE06 single point, 4 runs (157 atoms): 434 to 821 s each on 16 vCPUs (AMD EPYC, Intel Xeon)."]}